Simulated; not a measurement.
{"formula": "Ca8PdSn2", "space_group": "C2/m", "property": "electric field gradients and quadrupole couplings", "method": {"name": "r²SCAN", "program": "our DFT code", "known_error": "In our tests on 74 crystals, 83 quadrupole couplings of various elements lay typically 10% from the measured ones, and within 25% four times in five, though small ones can be far off."}, "notes": ["The gradients are for atoms at rest. Vzz is the tensor's principal value of largest size. A coupling is the size of eQVzz/h, for the isotope's tabulated quadrupole moment Q (Stone, IAEA, INDC(NDS)-0833, 2021). A site's number counts its element's sites in the structure's order.", "Spin–orbit coupling is left out, which can move the gradients at and beside Sn. In our tests it moved some heavy elements' by next to nothing, and Bi's in Bi₂Se₃ by over half.", "The gradient at Pd is what is left of large parts that cancel. In our repeats of gradients over 0.3 × 10²¹ V/m² that passed our other checks, our DFT code's and VASP's sizes differed by over a quarter at 3 of 36 sites of Pd and 12 of 55 of Pt."], "caution": "Some of these results are doubtful; see the notes after them.", "structure": {"cell": {"a": 18.882, "b": 5.333, "c": 7.243, "beta": 109.12}, "sites": [["Ca", "4i", 0.0959, 0, 0.4204], ["Ca", "4i", 0.1496, 0, 0.942], ["Ca", "4i", 0.2953, 0, 0.7175], ["Ca", "4i", 0.4781, 0, 0.208], ["Pd", "2a", 0, 0, 0], ["Sn", "4i", 0.3158, 0, 0.2953]], "relaxed_in": "r²SCAN", "starting_structure": "a calculated one from the Alexandria database"}, "values": {"sites": {"Ca1": {"Vzz_1e21_V_per_m2": -2.16, "asymmetry": 0.06, "Vzz_axis": "towards a neighbouring Pd", "isotope": "43Ca", "quadrupole_coupling_size_MHz": 2.13, "highest_NQR_line_MHz": 0.457}, "Ca2": {"Vzz_1e21_V_per_m2": -2.26, "asymmetry": 0.16, "Vzz_axis": "towards a neighbouring Pd", "isotope": "43Ca", "quadrupole_coupling_size_MHz": 2.23, "highest_NQR_line_MHz": 0.477}, "Ca3": {"Vzz_1e21_V_per_m2": -0.62, "asymmetry": 0.72, "Vzz_axis": "at 42° to its shortest bond (to Sn)", "isotope": "43Ca", "quadrupole_coupling_size_MHz": 0.609, "highest_NQR_line_MHz": 0.123}, "Ca4": {"Vzz_1e21_V_per_m2": 2.53, "asymmetry": 0.08, "Vzz_axis": "at 75° to its shortest bond (to Pd)", "isotope": "43Ca", "quadrupole_coupling_size_MHz": 2.5, "highest_NQR_line_MHz": 0.535}, "Pd": {"Vzz_1e21_V_per_m2": 1.7, "asymmetry": 0.31, "isotope": "105Pd", "quadrupole_coupling_size_MHz": 27.1, "highest_NQR_line_MHz": 7.99}, "Sn": {"Vzz_1e21_V_per_m2": 5.21, "asymmetry": 0.89}}}, "ground_state": {"method": "r²SCAN", "program": "our DFT code", "energy_above_hull_meV_per_atom": 57, "magnetic_order": "none"}, "notes_on_the_results": {"notes": ["At Pd and Sn, a coarser mesh of k-points may change the gradient by up to a quarter, or by 0.04 × 10²¹ V/m² where it is small.", "Where the asymmetry is near 1, Vzz's sign and axis say little."]}, "run_times": {"this_property": ["Our DFT code, r²SCAN single point with electric field gradients, 2 runs (11 atoms): 13 s (315 k-points) and 24 s (576 k-points) on 16 vCPUs (AMD EPYC)."]}}